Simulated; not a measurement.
{"formula": "TiCoIn5", "space_group": "P4/mmm", "property": "relaxed structure and formation energy", "method": {"name": "r²SCAN", "program": "dft", "known_error": "On magnetic metals in our tests, it missed measured formation enthalpies by 0.08 eV per atom and volumes by 2% on average. Its competing phases and elements may have used any of our builds. Put on one zero, their energies agreed within 0.13 meV per atom in nine of ten, but about one magnetic run in fifty ended in another state."}, "notes": ["A learned potential took the relaxation's first steps, and DFT finished it. No distortion of lower symmetry was looked for, except any that an order of spins or orbitals brings, so the crystal may be unstable against one.", "The hull is built from a list of measured and predicted phases of these elements, in the same method. Most of those were relaxed by a learned potential and then loosely by DFT, which in a few left the potential's cell as it was.", "In our tests the cohesive energies of 22 transition metals missed by 0.4 eV per atom on average, and a compound carries its elements' errors in proportion.", "The states at the Fermi level are averaged over about 0.1 eV.", "A label such as In1 counts that element's sites, in the structure's order.", "The formation energy is relative to ω-Ti (lower in r²SCAN than its usual form), ferromagnetic fcc Co (lower in r²SCAN than its usual form) and tetragonal In.", "Our list of phases has no other structure of this formula, so none was compared.", "r²SCAN puts the magnetic metals Cr, Fe and Co too low in energy beside many of their compounds, so one that has been made can seem unstable, most of all where that element is among its competing phases. In our tests, the formation energies of CoSb, Co₂P, Zr₂Co, HfCo₂, FeGe, FeSi and Cr₃Si lay about 0.1 to 0.2 eV per atom above measured ones, but those of Pt's alloys with Cr or Fe (CrPt₃, FePt, FePt₃ and Fe₃Pt) lay about as far below."], "caution": "Some of these results are doubtful; see the notes after them.", "structure": {"cell": {"a": 4.484, "c": 7.103}, "sites": [["Ti", "1a", 0, 0, 0], ["Co", "1b", 0, 0, 0.5], ["In", "1c", 0.5, 0.5, 0], ["In", "4i", 0, 0.5, 0.2939]], "relaxed_in": "r²SCAN", "before_relaxation": {"source": "a calculated one from the Alexandria database", "space_group": "P4/mmm", "cell": {"a": 4.476, "c": 7.206}, "sites": [["Ti", "1a", 0, 0, 0], ["Co", "1b", 0, 0, 0.5], ["In", "1c", 0.5, 0.5, 0], ["In", "4i", 0, 0.5, 0.2955]]}}, "values": {"formation_energy_eV_per_atom": -0.048, "energy_above_hull_meV_per_atom": 91, "cohesive_energy_eV_per_atom": 3.11, "band_gap_eV": 0.0, "states_at_fermi_level_per_eV_per_atom": 0.45, "unenhanced_sommerfeld_coefficient_mJ_per_K2_per_mol_of_atoms": 1.05, "density_g_per_cm3": 7.92, "volume_Å3_per_atom": 20.4, "magnetic_order": "antiferromagnetic", "kind_of_order_is_decided_in_this_method": true, "net_moment_μB_per_formula_unit": 0.0, "dimensions_of_bonding": 3, "is_polar": false, "nearest_neighbours_Å": {"Co–In": 2.68, "In–In": 2.93, "Ti–In": 3.06}, "neighbours": {"Ti": "12 In (8 at 3.06 and 4 at 3.17 Å)", "Co": "8 In at 2.68 Å [cube]", "In1": "8 In at 3.06 Å and 4 Ti at 3.17 Å [cuboctahedron]", "In2": "2 Co at 2.68 Å, 7 In (1 at 2.93, 2 at 3.06 and 4 at 3.17 Å) and 2 Ti at 3.06 Å"}, "shortest_distances_of_other_pairs_Å": {"Ti–Co": 3.55}, "lowest_mixture_of_other_formulas": [{"formula": "In", "share_of_atoms": 0.464}, {"formula": "Co2TiIn", "space_group": "Fm-3m", "share_of_atoms": 0.286, "formation_energy_eV_per_atom": -0.266, "structure_is_from": "the Materials Project"}, {"formula": "Ti2In5", "space_group": "P4/mbm", "share_of_atoms": 0.25, "formation_energy_eV_per_atom": -0.251, "structure_is_from": "the Materials Project"}], "energy_above_that_mixture_meV_per_atom": 91}, "notes_on_the_results": {"notes": ["The relaxed crystal is itself among the listed phases, one built by analogy.", "Only some starts reach its moments, and DFT often gives such a metal moments that the real one lacks, so this one's may not be real."]}, "run_times": {"relaxation_and_ground_state": ["r²SCAN single point, 11 runs: from 7 s (7 atoms, 64 k-points, spin-polarised) to 43 s (14 atoms, 196 k-points, spin-polarised, light settings) on 4 vCPUs, summing to 2.9 min.", "r²SCAN single point, 4 runs (14 atoms, spin-polarised): from 7 s (192 k-points, light settings) to 46 s (250 k-points, light settings) on 16 vCPUs, summing to 82 s.", "r²SCAN relaxation, 6 runs: from 10 s to 48 s (both of those: 7 atoms, 294 k-points, spin-polarised, 5 steps) on 16 vCPUs (Intel Xeon), summing to 2.6 min.", "r²SCAN single point with band energies (14 atoms, 320 k-points, bands at 98 k-points, spin-polarised): 23 s on 16 vCPUs (Intel Xeon).", "Together these used 82 vCPU-minutes."]}}